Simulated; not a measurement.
{"formula": "CaBiGaB2O7", "space_group": "Cmm2", "property": "Bader charges", "method": {"name": "r²SCAN, with Bader's analysis of the density", "program": "our DFT code", "known_error": "In our tests on over 100 crystals, our DFT code's and VASP's mean charges of an element differed by 0.01 e in the median, and by about 0.3 e at most, in perchlorates, where our DFT code's match a calculation with all the electrons."}, "notes": ["Sites are numbered by element in the order of the structure's list, and are given only where an element's atoms differ by 0.05 e or more.", "A Bader charge is not an oxidation state: in a salt it's usually smaller, and in an alloy it also counts how the atoms share the space.", "Our own script averages the atoms' charges, and gives any maximum of the density on a bond between two like atoms of a non-metal or metalloid to those atoms.", "The values leave out spin–orbit coupling.", "The remaining notes are on the crystal's structure and ground state.", "With spin–orbit coupling a gap in r²SCAN is usually too narrow, so it needn't be nearer the real one than the gap without."], "structure": {"cell": {"a": 10.483, "b": 10.482, "c": 4.794}, "sites": [["Ca", "4e", 0, 0.1622, 0], ["Bi", "4d", 0.3326, 0, 0.0084], ["Ga", "4c", 0.25, 0.25, 0.5054], ["B", "4d", 0.1311, 0, 0.4488], ["B", "4e", 0, 0.3646, 0.5611], ["O", "2a", 0, 0, 0.3476], ["O", "2b", 0, 0.5, 0.6568], ["O", "4d", 0.1448, 0, 0.7445], ["O", "4e", 0, 0.3501, 0.2695], ["O", "8f", 0.1146, 0.3068, 0.7131], ["O", "8f", 0.1923, 0.1141, 0.2986]], "relaxed_in": "r²SCAN", "starting_structure": "a calculated one from the Materials Project"}, "values": {"mean_charges_e": {"Ca": 1.63, "Bi": 2.02, "Ga": 1.97, "B": 2.43, "O": -1.5}, "charges_of_unlike_sites_e": {"O1": -1.63, "O2": -1.57, "O3": -1.53, "O4": -1.53, "O5": -1.46, "O6": -1.45}, "mean_basin_volumes_Å3": {"Ca": 11.6, "Bi": 16.9, "Ga": 8.2, "B": 1.2, "O": 13.2}}, "ground_state": {"method": "r²SCAN", "program": "our DFT code", "energy_above_hull_meV_per_atom": 2, "magnetic_order": "none"}, "notes_on_the_results": {"notes": ["The remaining notes are on the crystal's structure and ground state.", "Without spin–orbit coupling, a wide gap in r²SCAN of an oxide of Bi is typically within about 10% of the measured edge of absorption."]}, "run_times": {"this_property": ["Our DFT code, r²SCAN single point with Bader charges (24 atoms, 144 k-points): 70 s on 4 vCPUs (AMD EPYC)."]}}